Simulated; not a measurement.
{"formula": "Ba2Au4InAl3", "space_group": "P-4m2", "property": "relaxed structure and formation energy", "method": {"name": "r²SCAN", "program": "our DFT code", "known_error": "On alloys and other crystals with few anions or none in our tests, it missed measured formation enthalpies by 0.05 eV per atom and volumes by 1.5% on average. Its competing phases and elements may have used any of our builds. Put on one zero, their energies agreed within 0.13 meV per atom in nine of ten, but about one magnetic run in fifty ended in another state."}, "notes": ["A learned potential took the relaxation's first steps, and DFT finished it. No distortion of lower symmetry was looked for, except any that an order of spins or orbitals brings, so the crystal may be unstable against one.", "The values with spin–orbit coupling rest on a further run, with no atom moved. All the others leave it out. In our tests on six compounds, our DFT code and VASP differed by 0.01 eV per atom on average in the coupling's effect on the formation energy.", "The hull is built from a list of measured and predicted phases of these elements, in the same method. Most of those were relaxed by a learned potential and then loosely by DFT, which in a few left the potential's cell as it was.", "In our tests the cohesive energies of 22 transition metals missed by 0.4 eV per atom on average, and a compound carries its elements' errors in proportion.", "The states at the Fermi level are averaged over about 0.1 eV.", "A label such as Au1 counts that element's sites, in the structure's order.", "The formation energy is relative to bcc Ba, fcc Au, tetragonal In and fcc Al.", "Our list of phases has no other structure of this formula, so none was compared."], "values": {"formation_energy_eV_per_atom": -0.636, "energy_above_hull_meV_per_atom": 62, "cohesive_energy_eV_per_atom": 3.73, "band_gap_eV": 0.0, "states_at_fermi_level_per_eV_per_atom": 0.58, "unenhanced_sommerfeld_coefficient_mJ_per_K2_per_mol_of_atoms": 1.36, "density_g_per_cm3": 8.86, "volume_Å3_per_atom": 23.59, "magnetic_order": "none", "formation_energy_with_spin_orbit_eV_per_atom": -0.658, "band_gap_with_spin_orbit_eV": 0.0, "states_at_fermi_level_with_spin_orbit_per_eV_per_atom": 0.54, "dimensions_of_bonding": 3, "is_polar": false, "nearest_neighbours_Å": {"Au–Al": 2.61, "Au–In": 2.79, "Ba–Au": 3.5}, "neighbours": {"Ba": "8 Au (4 at 3.50 and 4 at 3.56 Å), 2 In at 3.58 Å and 7 Al (2 at 3.58, 4 at 3.62 and 1 at 3.77 Å)", "Au1 and Au2": "4 Al at 2.65 Å, 4 Au at 3.34 Å and 4 Ba at 3.50 Å", "Au3": "3 Al (1 at 2.61 and 2 at 2.79 Å), 2 In at 2.79 Å and 4 Ba at 3.56 Å", "In": "4 Au at 2.79 Å, 4 Al at 3.34 Å and 4 Ba at 3.58 Å", "Al1": "4 Au at 2.79 Å, 4 In at 3.34 Å and 4 Ba at 3.58 Å [distorted cuboctahedron]", "Al2": "5 Au (1 at 2.61 and 4 at 2.65 Å) and 5 Ba (4 at 3.62 and 1 at 3.77 Å)"}, "lowest_mixture_of_other_formulas": [{"formula": "BaAu3Al2", "space_group": "Pnma", "share_of_atoms": 0.45, "formation_energy_eV_per_atom": -0.714, "structure_is_by_analogy": true}, {"formula": "Ba2Au5Al5", "space_group": "Amm2", "share_of_atoms": 0.3, "formation_energy_eV_per_atom": -0.685, "structure_is_by_analogy": true}, {"formula": "BaIn2", "space_group": "Imma", "share_of_atoms": 0.15, "formation_energy_eV_per_atom": -0.655, "structure_is_from": "the Materials Project"}, {"formula": "BaAu2Al", "space_group": "Pnma", "share_of_atoms": 0.1, "formation_energy_eV_per_atom": -0.734, "structure_is_by_analogy": true}], "energy_above_that_mixture_meV_per_atom": 62}, "structure": {"cell": {"a": 4.728, "c": 10.551}, "sites": [["Ba", "2g", 0, 0.5, 0.2451], ["Au", "1a", 0, 0, 0], ["Au", "1b", 0.5, 0.5, 0], ["Au", "2g", 0, 0.5, 0.6396], ["In", "1c", 0.5, 0.5, 0.5], ["Al", "1d", 0, 0, 0.5], ["Al", "2g", 0, 0.5, 0.8874]], "relaxed_in": "r²SCAN", "before_relaxation": {"source": "a calculated one from the Alexandria database", "space_group": "P-4m2", "cell": {"a": 4.734, "c": 10.781}, "sites": [["Ba", "2g", 0, 0.5, 0.2457], ["Au", "1a", 0, 0, 0], ["Au", "1b", 0.5, 0.5, 0], ["Au", "2g", 0, 0.5, 0.6415], ["In", "1c", 0.5, 0.5, 0.5], ["Al", "1d", 0, 0, 0.5], ["Al", "2g", 0, 0.5, 0.8854]]}}, "notes_on_the_results": {"notes": ["No lower state came from starting with parallel spins."]}, "run_times": {"relaxation_and_ground_state": ["The learned potential PET-MAD, first guess at the structure, which DFT may not use (10 atoms): 12 s on 4 vCPUs (AMD EPYC).", "Our DFT code, r²SCAN single point, 5 runs (10 atoms): from 9 s (128 k-points, light settings) to 27 s (75 k-points, spin-polarised) on 4 vCPUs (AMD EPYC), summing to 85 s.", "Our DFT code, r²SCAN relaxation (10 atoms, 192 k-points, 4 steps): 10 s on 16 vCPUs (AMD EPYC).", "Our DFT code, r²SCAN single point with band energies (10 atoms, 196 k-points, bands at 121 k-points): 12 s on 16 vCPUs (AMD EPYC).", "Our DFT code, r²SCAN single point with density of states (10 atoms, 72 k-points, 576-point k-mesh for the density of states): 25 s on 4 vCPUs (AMD EPYC).", "Our DFT code, r²SCAN+SOC single point with density of states (10 atoms, 72 k-points, 576-point k-mesh for the density of states): 23 s on 16 vCPUs (AMD EPYC).", "Together these used 20 vCPU-minutes."]}}